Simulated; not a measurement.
{"formula": "AlTa3(PO4)6", "space_group": "R3", "property": "refractive index and optical absorption", "method": {"name": "r²SCAN by independent particles, moved to HSE06's gap, without excitons, local fields, phonons or spin–orbit coupling", "program": "dft", "known_error": "In our tests on 54 crystals with direct gaps over 1.2 eV, it missed the refractive index measured below the gap by 3% on average, while Abbe numbers were about a quarter too high, and absorption near the edge was often only half the measured."}, "notes": ["The onsets share the error of HSE06's gap. In our tests on 35 oxides of early transition metals to which it gave over 4 eV, HSE06's gap was always wider than the measured one, mostly an edge of absorption, by 1.0 eV on average.", "Coordinates of k are in the reciprocal axes of the conventional cell.", "The remaining notes are on the crystal's structure and ground state.", "In a wide-gap oxide of Ti, V, Nb, Ta, Mo or W, the gap in r²SCAN is typically 0 to 15% below the measured edge of absorption, by our tests."], "caution": "Some of these results are doubtful; see the notes after them.", "structure": {"cell": {"a": 8.584, "c": 22.076}, "sites": [["Al", "3a", 0, 0, 0.0004], ["Ta", "3a", 0, 0, 0.2169], ["Ta", "3a", 0, 0, 0.4994], ["Ta", "3a", 0, 0, 0.7151], ["P", "9b", 0.0045, 0.7272, 0.1042], ["P", "9b", 0.0144, 0.296, 0.6083], ["O", "9b", 0.0183, 0.1975, 0.265], ["O", "9b", 0.0324, 0.2005, 0.5517], ["O", "9b", 0.0357, 0.8303, 0.7633], ["O", "9b", 0.0415, 0.844, 0.0501], ["O", "9b", 0.1641, 0.6927, 0.8294], ["O", "9b", 0.1668, 0.4674, 0.329], ["O", "9b", 0.1645, 0.6966, 0.1156], ["O", "9b", 0.1799, 0.4722, 0.6177]], "relaxed_in": "r²SCAN", "starting_structure": "a guess, made by putting other elements into another crystal's structure, and relaxing or resizing it with learned potentials"}, "values": {"refractive_index_at_long_wavelengths": 1.7, "electronic_permittivity": 2.9, "refractive_index_at_589_nm": 1.73, "refractive_index_at_589_nm_by_polarisation": {"across c": 1.73, "along c": 1.72}, "birefringence_at_long_wavelengths": 0.01, "birefringence_at_589_nm": 0.011, "abbe_number": 37, "onset_of_direct_absorption_at_1_per_μm_eV": 5.44, "onset_above_band_gap_eV": 0.09, "onset_of_direct_absorption_at_10_per_μm_eV": 5.54, "direct_absorption_at_589_nm_per_μm": 0, "efficiency_of_an_ideal_solar_cell_0.5_μm_thick_by_direct_absorption_percent": 0.0}, "ground_state": {"method": "r²SCAN", "program": "dft", "energy_above_hull_meV_per_atom": 0, "magnetic_order": "none"}, "notes_on_the_results": {"notes": ["Every transition is moved up by 1.16 eV, which makes the least direct gap 5.40 eV, as in HSE06. The band gap in HSE06 is 5.36 eV, and without phonons nothing is absorbed between the two.", "The transition across r²SCAN's least direct gap, at the zone-boundary point k = (0, 0, 1.5), is weak: its Kane energy 2|p|²/m is 0.05 eV, as a mean over polarisations (0.00 across c and 0.14 along c). The first transition at that point whose mean Kane energy is 1 eV or more lies 0.22 eV higher.", "Up to 12 eV, the mean ε₂, smoothed, has a peak of 3.6 at 6.7 eV.", "Spin–orbit coupling, which is left out, narrows the least direct gap by 0.07 eV, and may move the onsets by as much."]}, "run_times": {"this_property": ["HSE06 single point with band energies (34 atoms, 16 k-points, bands at 2 k-points): 57 s on 16 vCPUs (AMD EPYC).", "r²SCAN single point with independent-particle optics, 2 runs (34 atoms, 50 k-points): 20 s (1 k-point for the optics, 74 empty bands) and 3.8 min (116 empty bands) on 16 vCPUs (AMD EPYC).", "Together these used 81 vCPU-minutes."]}}